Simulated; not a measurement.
{"formula": "LiCuIn2Se4", "space_group": "I-4", "property": "band gap", "method": {"name": "HSE06, without phonons or spin–orbit coupling, but for the values that name the coupling", "program": "dft", "known_error": "In our tests on 80 compounds of Cu or Ag, HSE06 missed the measured gap by 0.35 eV on average, and was usually too narrow."}, "structure": {"cell": {"a": 5.832, "c": 11.72}, "sites": [["Li", "2a", 0, 0, 0], ["Cu", "2c", 0, 0.5, 0.25], ["In", "2b", 0, 0, 0.5], ["In", "2d", 0, 0.5, 0.75], ["Se", "8g", 0.2291, 0.257, 0.1281]], "relaxed_in": "r²SCAN+rVV10", "starting_structure": "a calculated one from the Materials Project"}, "values": {"band_gap_eV": 1.56, "gap_type": "direct", "valence_top_at": "Γ", "conduction_bottom_at": "Γ", "least_direct_gap_eV": 1.56, "band_gap_with_spin_orbit_eV": 1.51}, "measured": ["Measured on LiIn2CuSe4 (alloy, I-42d): band gap 1.5 eV."], "ground_state": {"method": "r²SCAN+rVV10", "program": "dft", "energy_above_hull_meV_per_atom": 5, "band_gap_eV": 0.83, "magnetic_order": "none"}, "notes_on_the_results": {"notes": ["The gap with spin–orbit coupling is HSE06's, less the 0.05 eV that the coupling takes from the gap in r²SCAN on this structure."]}, "run_times": {"this_property": ["HSE06 single point with band energies (8 atoms, 75 k-points, bands at 4 k-points): 36 s on 16 vCPUs (Intel Xeon).", "r²SCAN single point, 2 runs (8 atoms): 8 s (4×4×4 k-mesh) and 22 s (200 k-points) on 4 vCPUs (Intel Xeon).", "r²SCAN single point with band energies, 2 runs (8 atoms, 128 k-points): 6 s (bands at 3 k-points) and 24 s (bands at 97 k-points) on 4 vCPUs.", "r²SCAN+SOC single point with band energies (8 atoms, 75 k-points, with a search for the band edges over many further k-points): 14 s on 16 vCPUs (AMD EPYC).", "Together these used 17 vCPU-minutes.", "Of these, the runs added for a study of the band edges with spin–orbit coupling (methods run: r²SCAN, r²SCAN+SOC) used 7.7 vCPU-minutes.", "A calculation may also rest on runs that weren't added for it."]}}